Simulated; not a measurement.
{"formula": "HoScO3", "space_group": "Pnma", "property": "Raman spectrum", "method": {"name": "harmonic modes at Γ, from force constants, Born charges and Raman tensors by perturbation theory in r²SCAN, with Placzek's formula for a powder's areas at 532 nm and 300 K, off resonance", "program": "Our DFT code, with our own scripts for the modes, their symmetries and their areas", "known_error": "In our tests on 40 insulators, half of 110 measured Raman lines were met within 1.4%, and nine in ten within 7%; the line of largest area was the one that is measured strongest in 8 of 10 crystals (whose spectra we took from memory), and no efficiency was set against a measured one."}, "notes": ["Strongest means of largest area. Widths aren't calculated, and a narrow line may stand taller.", "Only a few kinds of bond are examined in naming a mode's motion, so it may also stretch others.", "Our tests of these vibrations against measurement had no crystal with a partly filled 4f shell in the core.", "The remaining notes are on the crystal's structure and ground state.", "Ho is calculated as trivalent, with its 4f electrons held in the core, so their moment and levels are left out. Its PAW file is pslibrary's, regenerated with an added f projector that was set by agreement with VASP.", "The gap in r²SCAN is usually too narrow, but the 4f levels that are left out, above all Pr's and Tb's, can really lie inside a wide gap, and make the real one narrower still."], "caution": "Some of these results are doubtful; see the notes after them.", "structure": {"cell": {"a": 5.691, "b": 7.894, "c": 5.388}, "sites": [["Ho", "4c", 0.064, 0.25, 0.4789], ["Sc", "4a", 0, 0, 0], ["O", "4c", 0.4416, 0.25, 0.6327], ["O", "8d", 0.1933, 0.5694, 0.6903]], "relaxed_in": "r²SCAN", "starting_structure": "a measured one from the Crystallography Open Database"}, "values": {"lines_allowed_by_symmetry": 24, "strongest_line_cm-1": 454, "strongest_line_percent_of_area": 16, "strongest_line_efficiency_1e-9_per_cm_per_sr": 52, "total_efficiency_1e-9_per_cm_per_sr": 320, "lines": [{"frequency_cm-1": 98, "symmetry": "B3g", "area_percent_of_strongest": 8, "kinetic_energy_and_motion": "Ho 88%"}, {"frequency_cm-1": 110, "symmetry": "B1g", "area_percent_of_strongest": "<1", "kinetic_energy_and_motion": "Ho 76%, O 24%"}, {"frequency_cm-1": 110, "symmetry": "Ag", "area_percent_of_strongest": 8, "kinetic_energy_and_motion": "Ho 97%"}, {"frequency_cm-1": 114, "symmetry": "B2g", "area_percent_of_strongest": "<1", "kinetic_energy_and_motion": "Ho 97%"}, {"frequency_cm-1": 126, "symmetry": "Ag", "area_percent_of_strongest": 8, "kinetic_energy_and_motion": "Ho 82%, O 18%"}, {"frequency_cm-1": 159, "symmetry": "B2g", "area_percent_of_strongest": 43, "kinetic_energy_and_motion": "Ho 98%"}, {"frequency_cm-1": 221, "symmetry": "B1g", "area_percent_of_strongest": 53, "kinetic_energy_and_motion": "O 82%, Ho 18%; stretches Ho–O"}, {"frequency_cm-1": 255, "symmetry": "Ag", "area_percent_of_strongest": 39, "kinetic_energy_and_motion": "O 81%, Ho 19%; stretches Ho–O"}, {"frequency_cm-1": 295, "symmetry": "B3g", "area_percent_of_strongest": 1, "kinetic_energy_and_motion": "O 88%; stretches Ho–O"}, {"frequency_cm-1": 320, "symmetry": "B2g", "area_percent_of_strongest": 20, "kinetic_energy_and_motion": "O 97%; stretches Ho–O"}, {"frequency_cm-1": 328, "symmetry": "Ag", "area_percent_of_strongest": 61, "kinetic_energy_and_motion": "O 99%; stretches Ho–O"}, {"frequency_cm-1": 359, "symmetry": "B2g", "area_percent_of_strongest": 14, "kinetic_energy_and_motion": "O 99%"}, {"frequency_cm-1": 385, "symmetry": "B1g", "area_percent_of_strongest": 30, "kinetic_energy_and_motion": "O 97%; stretches Ho–O and Sc–O"}, {"frequency_cm-1": 448, "symmetry": "Ag", "area_percent_of_strongest": 46, "kinetic_energy_and_motion": "O 99%; stretches Ho–O"}, {"frequency_cm-1": 454, "symmetry": "B3g", "area_percent_of_strongest": 100, "kinetic_energy_and_motion": "O 100%; stretches Ho–O and Sc–O"}, {"frequency_cm-1": 470, "symmetry": "Ag", "area_percent_of_strongest": 81, "kinetic_energy_and_motion": "O 100%"}, {"frequency_cm-1": 472, "symmetry": "B3g", "area_percent_of_strongest": 10, "kinetic_energy_and_motion": "O 100%; stretches Sc–O"}, {"frequency_cm-1": 480, "symmetry": "B2g", "area_percent_of_strongest": 40, "kinetic_energy_and_motion": "O 99%; stretches Ho–O"}, {"frequency_cm-1": 498, "symmetry": "B1g", "area_percent_of_strongest": 19, "kinetic_energy_and_motion": "O 100%; stretches Sc–O"}, {"frequency_cm-1": 518, "symmetry": "Ag", "area_percent_of_strongest": 33, "kinetic_energy_and_motion": "O 100%; stretches Sc–O"}, {"frequency_cm-1": 553, "symmetry": "B2g", "area_percent_of_strongest": 4, "kinetic_energy_and_motion": "O 100%; stretches Ho–O"}, {"frequency_cm-1": 606, "symmetry": "B1g", "area_percent_of_strongest": "<1", "kinetic_energy_and_motion": "O 97%; stretches Sc–O"}, {"frequency_cm-1": 670, "symmetry": "B2g", "area_percent_of_strongest": "<1", "kinetic_energy_and_motion": "O 100%; stretches Sc–O"}, {"frequency_cm-1": 671, "symmetry": "B3g", "area_percent_of_strongest": 2, "kinetic_energy_and_motion": "O 100%; stretches Sc–O"}], "optical_modes_by_where_symmetry_allows_them": {"Raman": "7Ag + 5B1g + 7B2g + 5B3g", "infrared": "9B1u + 7B2u + 9B3u", "neither Raman nor infrared": "8Au"}, "mean_electronic_permittivity": 4.35}, "ground_state": {"method": "r²SCAN", "program": "our DFT code", "energy_above_hull_meV_per_atom": 21, "magnetic_order_without_4f_moments": "none"}, "notes_on_the_results": {"notes": ["The line at 470 cm⁻¹ is 81% as strong as the strongest, so a small error could make them change places.", "In the vibration at 454 cm⁻¹, with the largest move of an atom taken as 0.1 Å, the first-order changes of length include −0.09 to +0.09 Å for Sc–O (2.07 to 2.13 Å long, and changing most at 2.13) and −0.09 to +0.09 Å for Ho–O (2.21 to 2.52 Å long, and changing most at 2.24).", "For the three strongest lines, the sites with at least 15% of the kinetic energy are: O2 (63%) and O1 (37%) in the B3g line at 454 cm⁻¹; O2 (84%) and O1 (16%) in the Ag line at 470 cm⁻¹; O1 (93%) in the Ag line at 328 cm⁻¹. An element's sites are numbered in the structure's order.", "A separate calculation of its harmonic spectrum, by frozen waves, found no imaginary mode at its own wavevectors.", "The remaining notes are on the crystal's structure and ground state.", "Only estimates put some other structures of this formula higher, so one may still be lower. They rest on stored DFT results in VASP's r²SCAN, shifted by a fit to the scale of our DFT code's r²SCAN. Only the shift depends on structures that a learned potential relaxed."]}, "run_times": {"this_property": ["Our DFT code, r²SCAN DFPT Γ-point phonons, permittivity and Born charges with their ground state (20 atoms, 36 k-points, 144-point k-mesh for the field's response in a reduced basis): 5.5 min on 16 vCPUs (Intel Xeon).", "Our DFT code, r²SCAN DFPT Raman tensors and χ⁽²⁾ with their ground state (20 atoms, 18 k-points, 144-point k-mesh for the field's response in a reduced basis): 14 min on 16 vCPUs (Intel Xeon).", "Together these used 5.2 vCPU-hours."]}}